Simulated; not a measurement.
{"formula": "Rb2PtF4", "space_group": "P4/mmm", "property": "relaxed structure and formation energy", "method": {"name": "r²SCAN", "program": "dft", "known_error": "On oxides and halides in our tests, it missed measured formation enthalpies by 0.07 eV per atom and volumes by 1% on average. Its competing phases and elements may have used any of our builds. Put on one zero, their energies agreed within 0.13 meV per atom in nine of ten, but about one magnetic run in fifty ended in another state."}, "notes": ["A learned potential took the relaxation's first steps, and DFT finished it. No distortion of lower symmetry was looked for, except any that an order of spins or orbitals brings, so the crystal may be unstable against one.", "The values with spin–orbit coupling rest on a further run, with no atom moved. All the others leave it out.", "The hull is built from a list of measured and predicted phases of these elements, in the same method. Most of those were relaxed by a learned potential and then loosely by DFT, which in a few left the potential's cell as it was.", "In our tests the cohesive energies of 22 transition metals missed by 0.4 eV per atom on average, and a compound carries its elements' errors in proportion.", "The formation energy is relative to bcc Rb, fcc Pt and F₂ molecules.", "Our list of phases has no other structure of this formula, so none was compared.", "In our tests on compounds of Rh, Ir, Pd, Pt or Au with oxygen or a halogen, the gap in r²SCAN was typically 30 to 50% narrower than HSE06's, which may itself be too wide.", "With spin–orbit coupling a gap in r²SCAN is usually too narrow, so it needn't be nearer the real one than the gap without."], "values": {"formation_energy_eV_per_atom": -2.313, "energy_above_hull_meV_per_atom": 44, "cohesive_energy_eV_per_atom": 3.84, "band_gap_eV": 2.67, "gap_is_direct": false, "least_direct_gap_eV": 2.71, "density_g_per_cm3": 5.01, "volume_Å3_per_atom": 20.91, "magnetic_order": "none", "formation_energy_with_spin_orbit_eV_per_atom": -2.313, "band_gap_with_spin_orbit_eV": 2.49, "least_direct_gap_with_spin_orbit_eV": 2.54, "dimensions_of_bonding": 3, "is_polar": false, "nearest_neighbours_Å": {"Pt–F": 1.99, "Rb–F": 2.91}, "neighbours": {"Rb": "8 F at 2.91 Å [distorted RbF₈ cube]", "Pt": "4 F at 1.99 Å [PtF₄ square]", "F": "1 Pt at 1.99 Å and 4 Rb at 2.91 Å"}, "shortest_distances_of_other_pairs_Å": {"Rb–Pt": 3.64, "Rb–Rb": 3.74, "Pt–Pt": 3.74}, "lowest_mixture_of_other_formulas": [{"formula": "Rb2PtF6", "space_group": "P-3m1", "share_of_atoms": 0.643, "formation_energy_eV_per_atom": -2.391, "structure_is_from": "the Materials Project"}, {"formula": "RbF", "space_group": "Fm-3m", "share_of_atoms": 0.286, "formation_energy_eV_per_atom": -2.87, "structure_is_from": "the Materials Project"}, {"formula": "Pt", "share_of_atoms": 0.071}], "energy_above_that_mixture_meV_per_atom": 44}, "structure": {"cell": {"a": 6.255, "c": 3.741}, "sites": [["Rb", "2e", 0, 0.5, 0.5], ["Pt", "1a", 0, 0, 0], ["F", "4j", 0.2245, 0.2245, 0]], "relaxed_in": "r²SCAN", "before_relaxation": {"source": "a calculated one from the Alexandria database", "space_group": "P4/mmm", "cell": {"a": 6.354, "c": 3.846}, "sites": [["Rb", "2e", 0, 0.5, 0.5], ["Pt", "1a", 0, 0, 0], ["F", "4j", 0.224, 0.224, 0]]}}, "notes_on_the_results": {"notes": ["No moments survive from a start with parallel spins.", "The band gap is indirect, from R to M. The least direct gap lies at A."]}, "run_times": {"relaxation_and_ground_state": ["The learned potential PET-MAD, first guess at the structure, which DFT may not use (7 atoms): 14 s on 4 vCPUs (Intel Xeon).", "r²SCAN single point, 3 runs (7 atoms): from 4 s (48 k-points) to 6 s (72 k-points, spin-polarised) on 4 vCPUs (Intel Xeon), summing to 15 s.", "r²SCAN relaxation (7 atoms, 72 k-points, 5 steps): 6 s on 4 vCPUs (Intel Xeon).", "r²SCAN single point with band energies, 2 runs (7 atoms, 72 k-points): 6 s (bands at 23 k-points) and 8 s (bands at 67 k-points) on 4 vCPUs (Intel Xeon).", "r²SCAN+SOC single point with band energies (7 atoms, 48 k-points, bands at 10 k-points): 8 s on 4 vCPUs (Intel Xeon).", "r²SCAN+SOC single point with band energies (7 atoms, 48 k-points, with a search for the band edges over many further k-points): 4 s on 16 vCPUs (Intel Xeon).", "Together these used 4.9 vCPU-minutes."]}}